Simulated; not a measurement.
{"formula": "Sr2Pt2GaSn3", "space_group": "Cm", "property": "orbital make-up of the electronic states", "method": {"name": "r²SCAN, with Löwdin's projections of the states", "program": "our DFT code", "known_error": "In our tests on 61 crystals, our DFT code and VASP agreed within 0.05 eV on a centre and 1 point on a share nine times in ten, but another choice of orbitals often changes a share by 10 to 60% of itself, and typically moves a centre by 0.1 eV, or by 0.3 for an early metal's d and 0.7 for a metal's p."}, "notes": ["Our DFT code projects the states on free atoms' orbitals, made orthogonal by Löwdin's method, and our own script averages over energy, so counts and shares are approximate.", "A shell's centre is the mean energy of the middle 80% of its filled states, over all its element's atoms, and its marks are the means around their 10% and 90% points. Its count includes its share of the bonds, so a formally empty shell has one too.", "Energies are from the Fermi level, and states are counted down to −12 eV, or −17 for Ga 4s, Ga 4p, Sn 5s and Sn 5p. A shell may have gaps between its marks, so its centre is a mean and needn't be a level. Weight in a distant band can pull a mark far out, and the centre too.", "Densities of states are of both spins, and are converged to about 5%, except beside narrow peaks and in dips. Those at the Fermi level are averaged over about 0.1 eV, so beside a steep edge they take in its tail.", "The rest of the states lies in shells that aren't named, such as most elements' outer s, or in no orbital, as between the atoms. Most metals' empty p shells aren't projected on, so their neighbours' counts and shares take in part of that weight.", "The empty d shell of Sr is projected on for the shares, and not for the counts.", "The d shell of Sr is wide enough to take in part of the neighbours' states, so its weight at the Fermi level can be too high.", "These states are calculated without spin–orbit coupling, which would split Pt 5d and Sn 5p."], "values": {"filled_shells": {"Pt 5d": {"electrons_per_atom": 9.1, "centre_eV": -3.64, "lower_mark_eV": -5.2, "upper_mark_eV": -2.1}, "Ga 4s": {"electrons_per_atom": 1.4, "centre_eV": -6.25, "lower_mark_eV": -9.1, "upper_mark_eV": -1.5}, "Ga 4p": {"electrons_per_atom": 2.4, "centre_eV": -3.0, "lower_mark_eV": -7.4, "upper_mark_eV": -0.6}, "Sn 5s": {"electrons_per_atom": 1.5, "centre_eV": -7.43, "lower_mark_eV": -9.9, "upper_mark_eV": -2.2}, "Sn 5p": {"electrons_per_atom": 2.9, "centre_eV": -3.03, "lower_mark_eV": -6.6, "upper_mark_eV": -0.6}}, "states_at_the_fermi_level_per_eV_per_atom": 0.36, "mean_states_per_eV_per_atom_in_ranges_from_the_fermi_level": {"−1.5 to 0 eV": 0.44, "−0.3 to 0 eV": 0.36, "0 to 0.3 eV": 0.33, "0 to 1.5 eV": 0.32}, "shares_at_the_fermi_level_percent": {"Sn 5p": 36, "Sr 4d": 20, "Pt 5d": 15, "Ga 4p": 11, "Sn 5s": 7, "Ga 4s": 3, "the rest": 7}, "states_at_the_fermi_level_per_eV_per_atom_of_its_element": {"Sr 4d": 0.29, "Pt 5d": 0.21, "Ga 4s": 0.087, "Ga 4p": 0.33, "Sn 5s": 0.066, "Sn 5p": 0.34}}, "structure": {"cell": {"a": 11.783, "b": 4.361, "c": 7.561, "beta": 89.99}, "sites": [["Sr", "2a", 0, 0, 0], ["Sr", "2a", 0.1216, 0, 0.4812], ["Pt", "2a", 0.2685, 0, 0.0116], ["Pt", "2a", 0.8405, 0, 0.4988], ["Ga", "2a", 0.7298, 0, 0.1963], ["Sn", "2a", 0.4, 0, 0.7038], ["Sn", "2a", 0.4078, 0, 0.2997], ["Sn", "2a", 0.7061, 0, 0.8053]], "relaxed_in": "r²SCAN", "starting_structure": "a calculated one from the Open Quantum Materials Database"}, "ground_state": {"method": "r²SCAN", "program": "our DFT code", "energy_above_hull_meV_per_atom": 28, "magnetic_order": "none"}, "notes_on_the_results": {"notes": ["Within 1.5 eV of the Fermi level the density of states, per eV and atom and averaged over about 0.1 eV, is highest (0.57) at the lower end of that range. Within 1.5 eV of the Fermi level it is lowest (0.26) at +1.05 eV."]}, "run_times": {"this_property": ["Our DFT code, r²SCAN single point with density of states, 2 runs (8 atoms, 405 k-points, 2,304-point k-mesh for the density of states): 90 s to 2.0 min each on 16 vCPUs (AMD EPYC).", "Of these, the runs added for the analysis of the shells (methods run: r²SCAN) used 32 vCPU-minutes.", "Of these, the runs added for the analysis of the Fermi level (methods run: r²SCAN) used 24 vCPU-minutes.", "A calculation may also rest on runs that weren't added for it."]}}